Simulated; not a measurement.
{"formula": "ScTi3", "space_group": "Pmm2", "property": "electric field gradients and quadrupole couplings", "method": {"name": "r²SCAN", "program": "dft", "known_error": "In our tests on 74 crystals, none a known magnet or with a U, 83 quadrupole couplings lay typically 10% from the measured ones, but small ones can be far off, and in four salts with nearly degenerate d orbitals Fe's Mössbauer splittings were mostly 1.6 to 3 times too large."}, "notes": ["The gradients are for atoms at rest. Vzz is the tensor's principal value of largest size. A coupling is the size of eQVzz/h, for the isotope's tabulated quadrupole moment Q (Stone, IAEA, INDC(NDS)-0833, 2021). A site's number counts its element's sites in the structure's order.", "The gradients are those of the magnetic state, whose order, uneven filling of the orbitals or slight distortion can give a site a gradient or an asymmetry that the structure's symmetry forbids. Where it makes a site's atoms differ, the largest is given. An NQR line leaves out the hyperfine field of that order, which would split it."], "caution": "Some of these results are doubtful; see the notes after them.", "structure": {"cell": {"a": 3.021, "b": 4.735, "c": 5.28}, "sites": [["Sc", "1a", 0, 0, 0], ["Ti", "1b", 0, 0.5, 0.3402], ["Ti", "1c", 0.5, 0, 0.4984], ["Ti", "1d", 0.5, 0.5, 0.811]], "relaxed_in": "r²SCAN", "starting_structure": "a calculated one from the Alexandria database"}, "values": {"sites": {"Sc": {"Vzz_1e21_V_per_m2": -2.33, "asymmetry": 0.67, "Vzz_axis": "along c", "isotope": "45Sc", "quadrupole_coupling_size_MHz": 12.4, "highest_NQR_line_MHz": 2.53}, "Ti1": {"Vzz_1e21_V_per_m2": 2.35, "asymmetry": 0.62, "isotope": "49Ti", "quadrupole_coupling_size_MHz": 14.0, "highest_NQR_line_MHz": 2.89}, "Ti2": {"Vzz_1e21_V_per_m2": -1.57, "asymmetry": 0.36, "isotope": "49Ti", "quadrupole_coupling_size_MHz": 9.4, "highest_NQR_line_MHz": 1.99}, "Ti3": {"Vzz_1e21_V_per_m2": 3.62, "asymmetry": 0.12, "isotope": "49Ti", "quadrupole_coupling_size_MHz": 21.6, "highest_NQR_line_MHz": 4.63}}}, "ground_state": {"method": "r²SCAN", "program": "dft", "energy_above_hull_meV_per_atom": 78, "magnetic_order": "antiferromagnetic"}, "notes_on_the_results": {"notes": ["At Ti1, Ti2 and Ti3, a coarser mesh of k-points may change the gradient by up to a quarter, or by 0.04 × 10²¹ V/m² where it is small.", "The remaining notes are on the crystal's structure and ground state.", "DFT often gives a metal weak moments that the real one lacks, so this one's may not be real."]}, "run_times": {"this_property": ["r²SCAN single point with electric field gradients, 2 runs (8 atoms, spin-polarised): 4.0 min (1,280 k-points) and 5.8 min (2,600 k-points) on 16 vCPUs (Intel Xeon)."]}}